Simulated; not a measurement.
{"formula": "KTa5O13", "space_group": "Pbcm", "property": "orbital make-up of the electronic states", "method": {"name": "r²SCAN, with Löwdin's projections of the states", "program": "our DFT code", "known_error": "In our tests on 61 crystals, our DFT code and VASP agreed within 0.05 eV on a centre and 1 point on a share nine times in ten, but another choice of orbitals often changes a share by 10 to 60% of itself, and typically moves a centre by 0.1 eV, or by 0.3 for an early metal's d and 0.7 for a metal's p."}, "notes": ["Our DFT code projects the states on free atoms' orbitals, made orthogonal by Löwdin's method, and our own script averages over energy, so counts and shares are approximate.", "A shell's centre is the mean energy of the middle 80% of its filled states, over all its element's atoms, and its marks are the means around their 10% and 90% points. Its count includes its share of the bonds, so a formally empty shell has one too.", "What a shell has below the lowest energy that is counted, as in the 2s bands of N, O and F, is left out, so its count can be short.", "Energies are from the valence-band top, and states are counted down to −12 eV, or −17 for K 3p. A shell may have gaps between its marks, so its centre is a mean and needn't be a level. Weight in a distant band can pull a mark far out, and the centre too.", "The shares of the highest filled and the lowest empty state are means over any states that are degenerate with them. Those within 0.3 eV can differ, since a flatter band nearby can outweigh that state.", "The rest of the states lies in shells that aren't named, such as most elements' outer s, or in no orbital, as between the atoms. Most metals' empty p shells aren't projected on, so their neighbours' counts and shares take in part of that weight.", "These states are calculated without spin–orbit coupling, which would split Ta 5d.", "The remaining notes are on the crystal's structure and ground state.", "In a wide-gap oxide of Ti, V, Nb, Ta, Mo or W, the gap in r²SCAN is typically 0 to 15% below the measured edge of absorption, by our tests."], "structure": {"cell": {"a": 5.668, "b": 10.733, "c": 16.846}, "sites": [["K", "4d", 0.2042, 0.1741, 0.25], ["Ta", "4c", 0.3337, 0.25, 0], ["Ta", "8e", 0.1616, 0.5632, 0.0762], ["Ta", "8e", 0.3445, 0.6336, 0.637], ["O", "4d", 0.3672, 0.8461, 0.25], ["O", "8e", 0.0892, 0.5165, 0.6372], ["O", "8e", 0.1289, 0.106, 0.5036], ["O", "8e", 0.1314, 0.7185, 0.1259], ["O", "8e", 0.3621, 0.625, 0.5127], ["O", "8e", 0.4002, 0.2471, 0.1115], ["O", "8e", 0.4089, 0.0041, 0.6355]], "relaxed_in": "r²SCAN", "starting_structure": "a measured one from the Crystallography Open Database"}, "values": {"filled_shells": {"K 3p": {"electrons_per_atom": 6.0, "centre_eV": -10.96, "lower_mark_eV": -11.0, "upper_mark_eV": -10.9}, "Ta 5d": {"electrons_per_atom": 2.3, "centre_eV": -3.64, "lower_mark_eV": -5.2, "upper_mark_eV": -1.5}, "O 2p": {"electrons_per_atom": 4.9, "centre_eV": -2.32, "lower_mark_eV": -4.8, "upper_mark_eV": -0.5}}, "shares_within_0.3_eV_of_the_valence_band_top_percent": {"O 2p": 96, "Ta 5d": 3, "the rest": 1}, "shares_within_0.3_eV_of_the_conduction_band_bottom_percent": {"Ta 5d": 90, "O 2p": 8, "the rest": 2}, "shares_of_the_highest_filled_state_percent": {"O 2p": 98, "Ta 5d": 1, "the rest": 1}, "shares_of_the_lowest_empty_state_percent": {"Ta 5d": 94, "O 2p": 5, "the rest": 1}}, "ground_state": {"method": "r²SCAN", "program": "our DFT code", "energy_above_hull_meV_per_atom": 0, "magnetic_order": "none"}, "notes_on_the_results": {"notes": ["The highest energy at which K 3p holds most of the states is −10.85 eV, and the next band begins 5.35 eV above that."]}, "run_times": {"this_property": ["Our DFT code, r²SCAN single point with density of states (76 atoms, 45 k-points, 240-point k-mesh for the density of states): 6.1 min on 16 vCPUs (AMD EPYC)."]}}